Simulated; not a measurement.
{"formula": "Ce4CmO9", "space_group": "Imm2", "property": "magnetic ground state among collinear orders", "method": {"name": "r²SCAN+U (U = 1 eV on Ce)", "program": "dft", "known_error": "On oxides and halides of Ce and uranium we have tested it on only two measured magnets, which are too few to give its error."}, "notes": ["The moments are spins alone, and a site's is that within a sphere whose radius is about 0.4 of its atom's shortest bond.", "A label such as Ce1 counts that element's sites, in the structure's order.", "The values with spin–orbit coupling rest on a further run, with no atom moved and the spins started along c. All the others leave it out.", "The polarisation is averaged over about 0.1 eV.", "Nearly all the compounds of Cm from which the hull is built are copies of like elements' compounds, so a missing competing phase is likelier than usual.", "The moment on Ce is the spin alone, without the orbital moment, which opposes the spin and is usually larger."], "caution": "Some of these results are doubtful; see the notes after them.", "structure": {"cell": {"a": 3.801, "b": 19.689, "c": 5.535}, "sites": [["Ce", "4d", 0, 0.1993, 0], ["Ce", "4d", 0, 0.3924, 0.0073], ["Cm", "2a", 0, 0, 0.9491], ["O", "2b", 0, 0.5, 0.2214], ["O", "4d", 0, 0.0855, 0.2539], ["O", "4d", 0, 0.1052, 0.7462], ["O", "4d", 0, 0.2979, 0.2495], ["O", "4d", 0, 0.3028, 0.7539]], "relaxed_in": "r²SCAN+U (U = 1 eV on Ce)", "starting_structure": "a guess, made by putting other elements into another crystal's structure, with its cell estimated from like compounds, by learned potentials and a fit to DFT's volumes"}, "values": {"magnetic_order": "ferromagnetic", "kind_of_order_is_decided_in_this_method": false, "net_moment_μB_per_formula_unit": 8.0, "magnetisation_T": 0.45, "site_moments_μB": {"Ce1": [0.37, 0.29], "Ce2": [0.36, 0.09], "Cm": 6.27}, "spin_polarisation_at_fermi_level_percent": 100, "whole_band_gap_of_the_insulating_spin_eV": 2.54, "with_spin_orbit": {"sizes_of_spin_moments_μB": {"Ce": {"from": 0.1, "to": 0.34}, "Cm": 6.08}, "net_spin_moment_μB_per_formula_unit": 7.76}, "without_it_on_the_same_k_points": {"sizes_of_spin_moments_μB": {"Ce": {"from": 0.09, "to": 0.37}, "Cm": 6.27}, "net_spin_moment_μB_per_formula_unit": 8.0}, "list_of_orders": [{"order": "parallel spins", "energy_meV_per_magnetic_atom": 0}, {"order": "spins opposed in none of the Cm–Cm pairs at 3.80 Å, none at 5.54 Å, all of the Ce1–Ce2 pairs at 6.92 Å and none of the Ce2–Cm pairs at 3.75 Å", "energy_meV_per_magnetic_atom": 3.6}, {"order": "spins opposed in none of the Cm–Cm pairs at 3.80 Å, none at 5.54 Å, all of the Ce1–Ce2 pairs at 6.92 Å and all of the Ce2–Cm pairs at 3.75 Å", "energy_meV_per_magnetic_atom": 6.9}, {"order": "spins opposed in all of the Cm–Cm pairs at 3.80 Å, none at 5.54 Å, half of the Ce1–Ce2 pairs at 6.92 Å and half of the Ce2–Cm pairs at 3.75 Å", "energy_meV_per_magnetic_atom": 18.1}]}, "ground_state": {"method": "r²SCAN+U", "program": "dft", "energy_above_hull_meV_per_atom": 31}, "notes_on_the_results": {"notes": ["By their coarse meshes of k-points, the list's energies can be several meV off.", "One compound that might be among its lowest competing phases, Ce₁₆O₂₇ (from the Materials Project, space group P1, with 86 atoms in its primitive cell), went uncalculated, so the energy above the hull may be too low.", "Another structure of this formula, one built by analogy in space group I-4, lies 6 meV per atom below the crystal.", "The magnetic order is undecided, since the lowest states are too close to rank with confidence. One of them has opposed spins and no net moment, and the values are for another.", "This is the lowest state found from 24 collinear starts. The list's distances and energies, per Cm, are from rougher runs with fewer k-points, on the structure relaxed from parallel spins. With the full k-points, and relaxed only where that promised a gain, the best other state lies 3.5 meV per Cm higher. The list leaves out further states, from +9.9 up.", "An order of the f orbitals shifts atoms by up to 0.02 Å, which is averaged out in the structure that is given.", "The electrons with a U may settle in several states, and this is the lowest that a search found in this cell. The orbitals with a U have less symmetry than the starting structure, and the atoms were free to follow.", "The ground state's Fermi level lies about 0.1 eV above a gap of about 1.1 eV, with 1 electron between them for every 14 atoms. It is a half-metal, with its gap in the minority spin.", "The crystal comes out as a metal with its U, which suits insulators: a U favours moments, and an order of charges or orbitals that would open a gap can be missed."]}}